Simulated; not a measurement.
{"formula": "Pd2Be", "space_group": "I4/mmm", "property": "orbital make-up of the electronic states", "method": {"name": "r²SCAN, with Löwdin's projections of the states", "program": "our DFT code", "known_error": "In our tests on 61 crystals, our DFT code and VASP agreed within 0.05 eV on a centre and 1 point on a share nine times in ten, but another choice of orbitals often changes a share by 10 to 60% of itself, and typically moves a centre by 0.1 eV, or by 0.3 for an early metal's d and 0.7 for a metal's p."}, "notes": ["Our DFT code projects the states on free atoms' orbitals, made orthogonal by Löwdin's method, and our own script averages over energy, so counts and shares are approximate.", "A shell's centre is the mean energy of the middle 80% of its filled states, over all its element's atoms, and its marks are the means around their 10% and 90% points. Its count includes its share of the bonds, so a formally empty shell has one too.", "Energies are from the Fermi level, and states are counted down to −12 eV. A shell may have gaps between its marks, so its centre is a mean and needn't be a level. Weight in a distant band can pull a mark far out, and the centre too.", "Densities of states are of both spins, and are converged to about 5%, except beside narrow peaks and in dips. Those at the Fermi level are averaged over about 0.1 eV, so beside a steep edge they take in its tail."], "caution": "Some of these results are doubtful; see the notes after them.", "structure": {"cell": {"a": 2.754, "c": 9.789}, "sites": [["Pd", "4e", 0, 0, 0.3563], ["Be", "2a", 0, 0, 0]], "relaxed_in": "r²SCAN", "starting_structure": "a calculated one from the Materials Project"}, "values": {"filled_shells": {"Pd 4d": {"electrons_per_atom": 9.3, "centre_eV": -3.03, "lower_mark_eV": -5.2, "upper_mark_eV": -1.1}}, "states_at_the_fermi_level_per_eV_per_atom": 0.3, "mean_states_per_eV_per_atom_in_ranges_from_the_fermi_level": {"−1.5 to 0 eV": 0.85, "−0.3 to 0 eV": 0.36, "0 to 0.3 eV": 0.26, "0 to 1.5 eV": 0.26}, "shares_at_the_fermi_level_percent": {"Pd 4d": 58, "the rest": 42}, "states_at_the_fermi_level_per_eV_per_atom_of_its_element": {"Pd 4d": 0.26}}, "ground_state": {"method": "r²SCAN", "program": "our DFT code", "energy_above_hull_meV_per_atom": 0, "magnetic_order": "none"}, "notes_on_the_results": {"notes": ["Within 1.5 eV of the Fermi level the density of states, per eV and atom and averaged over about 0.1 eV, is highest (1.34) at −1.15 eV. Within 1.5 eV of the Fermi level it is lowest (0.24) at +1.20 eV.", "The rest of the states lies in shells that aren't named, such as most elements' outer s, or in no orbital, as between the atoms. At the Fermi level it is so large that the named shells are a poor description. Most metals' empty p shells aren't projected on, so their neighbours' counts and shares take in part of that weight.", "The remaining notes are on the crystal's structure and ground state.", "Learned potentials relaxed some other structures of this formula and put them higher, and DFT didn't calculate them, so one may still be lower."]}, "run_times": {"this_property": ["Our DFT code, r²SCAN single point with density of states (3 atoms, 13×13×13 k-mesh, 25×25×25 k-mesh for the density of states): 28 s on 4 vCPUs (AMD EPYC)."]}}